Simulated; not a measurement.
{"material": "amorphous Al₅₄La₄₆ oxynitride with 14% N", "nominal_atomic_percent": {"Al": 22.48, "La": 19.15, "N": 8.17, "O": 50.19}, "how_its_cells_were_made": "The learned potential PET-MAD-S 1.6 cooled 6 melts of about 102 atoms (starting temperature 3700 to 4000 K) at 81 to 88 K/ps, with its pressure corrected to DFT's, to 45% of their starting temperature, and then to 300 K in a few ps. VASP, in r²SCAN+rVV10 without spin, then relaxed each glass's atoms and volume at 0 K. Springs kept the hot anions from pairing. So fast a quench leaves more disorder than a real glass has, and the composition may really crystallise or unmix.", "cell": "Number 1 of 6. One cell's values scatter about the glass's.", "atoms_in_the_cell": {"Al": 23, "La": 19, "N": 8, "O": 51}, "structure": {"method": "A learned potential's quench, last relaxed in r²SCAN+rVV10 by our DFT code.", "cubic_cell_side_angstrom": 11.209, "positions_angstrom": {"Al": [[0.13, 8.54, 5.34], [8.64, 4.95, 10.77], [10.79, 0.09, 7.08], [7.49, 4.14, 7.61], [3.24, 5.34, 8.15], [9.26, 7.98, 10.42], [0.33, 2.79, 5.36], [8.67, 9.82, 4.43], [8.02, 1.1, 6.66], [1.59, 1.52, 0.32], [4.27, 11.2, 0.13], [5.47, 1.73, 5.63], [9.27, 8.22, 6.81], [5.19, 10.29, 7.06], [4.95, 3.93, 6.5], [1.99, 8.93, 11.2], [9.68, 1.43, 4.21], [2.21, 0.06, 9.02], [2.18, 10.4, 2.07], [2.86, 8.69, 4.81], [5.83, 4.41, 3.76], [5.77, 4.35, 0.55], [1.31, 2.99, 8.14]], "La": [[9.75, 2.14, 9.58], [8.9, 5.21, 4.86], [10.73, 3.55, 2.06], [2.0, 5.0, 10.83], [3.65, 6.7, 2.24], [3.46, 2.63, 2.61], [9.96, 10.61, 1.03], [7.53, 7.39, 1.87], [5.36, 10.25, 3.31], [2.56, 0.51, 5.64], [1.98, 5.34, 4.91], [10.69, 5.71, 8.07], [6.53, 6.72, 9.07], [4.84, 1.95, 9.02], [5.84, 7.37, 5.55], [7.2, 1.7, 1.22], [3.07, 8.35, 7.98], [7.6, 10.22, 9.3], [11.2, 7.31, 2.29]], "N": [[6.16, 3.39, 5.23], [0.71, 3.94, 6.69], [4.49, 9.47, 5.59], [10.11, 3.21, 4.29], [2.95, 0.96, 10.44], [10.41, 6.97, 6.0], [6.27, 0.59, 6.92], [1.0, 1.03, 7.98]], "O": [[7.03, 5.53, 0.12], [5.8, 3.99, 8.06], [9.47, 5.75, 2.68], [8.5, 0.38, 5.05], [3.69, 7.13, 4.61], [10.44, 9.6, 6.66], [7.96, 8.73, 5.67], [9.5, 8.26, 1.06], [1.88, 0.85, 1.96], [7.67, 9.78, 2.98], [7.43, 8.17, 10.65], [1.91, 9.56, 9.58], [1.31, 5.32, 2.55], [8.4, 2.78, 7.02], [5.4, 8.09, 2.48], [9.37, 1.25, 2.51], [9.04, 3.48, 0.39], [10.31, 9.3, 3.99], [5.71, 8.82, 7.98], [4.94, 0.72, 1.61], [8.85, 7.77, 8.47], [2.89, 3.73, 8.8], [8.35, 0.67, 10.81], [8.44, 4.51, 9.07], [4.51, 1.07, 4.33], [11.15, 1.2, 11.16], [3.92, 5.33, 6.53], [4.07, 4.69, 3.63], [9.84, 6.25, 10.57], [1.76, 6.32, 8.25], [6.12, 3.67, 2.18], [1.74, 3.17, 0.91], [11.06, 0.98, 5.47], [9.77, 9.64, 10.11], [5.98, 2.91, 10.81], [4.08, 2.36, 6.64], [7.43, 5.76, 6.84], [0.32, 3.73, 9.46], [1.86, 2.66, 4.41], [5.6, 11.12, 10.21], [4.22, 6.47, 9.07], [2.0, 7.25, 0.39], [3.39, 9.78, 0.82], [1.73, 9.24, 6.11], [3.6, 10.9, 7.86], [2.79, 9.99, 3.6], [9.19, 0.43, 7.82], [6.74, 5.93, 3.86], [0.9, 9.52, 1.27], [1.33, 7.73, 4.18], [4.16, 4.99, 0.67]]}}, "density": {"method": "The volume that VASP's r²SCAN+rVV10 gave after the learned potential's quench.", "known_error": "It was 4% from the measured density (root mean square) in 45 oxide glasses and dense films.", "g_per_cm3": 4.94}, "thermal_conductivity": {"method": "Calculated by the harmonic theory of Allen and Feldman, in r²SCAN+rVV10 without spin, by our plane-wave PAW DFT code. That relaxed the cell's atoms again at its volume, to 0.003 eV/Å, and found its force constants by perturbation theory, at 500 eV and Γ. They were interpolated to 4×4×4 wavevectors, with the long-ranged forces of the Born charges. A mode's diffusivity sums its couplings to the others by the heat flux, and we gave that sum's delta function a Gaussian's standard deviation of 1.1 meV, which is four spacings of the lower half of the modes. The modes have Bose–Einstein statistics, and the structure is frozen at every temperature. Anharmonicity, the long free paths of sound waves, any electrons' heat and a film's interfaces are left out.", "known_error": "It usually reads low, and it failed its check on films. For about 55 bulk oxide glasses at room temperature, it gave a median 0.8 of the measured value, and 0.65 to 1.1 for eight in ten. About a quarter of those were measured as diffusivities, which we multiplied by our own heat capacities. For 19 oxide and nitride films the median was 0.8 too, but that range was 0.5 to 1.6, and it predicted the changes between one laboratory's films no better than assuming none. In–Zn and In–Ga–Zn oxides read 0.45 to 0.75, and no oxide of Hf or Zr could be checked. Other temperatures are nearly unchecked, and the cold values can be much lower still, as Si₃N₄'s was at 100 K.", "at_300_k_w_per_m_k": 0.792, "along_x_y_and_z_at_300_k_w_per_m_k": [0.784, 0.818, 0.775], "by_temperature_w_per_m_k": {"100 K": 0.377, "150 K": 0.536, "200 K": 0.652, "250 K": 0.734, "300 K": 0.792, "400 K": 0.865, "500 K": 0.906, "600 K": 0.931}}, "dielectric_response": {"method": "Perturbation theory in r²SCAN+rVV10 by our DFT code, on a shifted 2×2×2 mesh, with the ions' part from the harmonic modes at Γ. One soft mode can dominate that part in a cell.", "known_error": "These weren't themselves checked against measurements. In 356 oxide cells both constants were a median 2% above those of a method in VASP, whose static constant erred by about 25% against measured oxides. That one was 1.6 to 1.8 times too high for five of nine films with much La or Zr, and only 0.4 to 0.6 of the four highest measured constants, those of Nb₂O₅, SrTa₂O₆, LaLuO₃ and a bismuth borate.", "electronic_dielectric_constant": 3.84, "static_dielectric_constant": 17.2, "mean_born_charges_e": {"Al": 2.61, "La": 4.01, "N": -2.52, "O": -2.27}}, "run_times": ["r²SCAN+rVV10 relaxation, perturbation theory with a field and Allen–Feldman sums in our DFT code (101 atoms): 505 s on 16 vCPUs (AMD EPYC)."]}